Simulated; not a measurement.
{"series": "Ag on Sc's site in different crystals", "what_changes": "the host, in order of its band gap", "about": "These values are gathered from the members' own records, and the series may have further members that aren't given here. A pair of members is compared in the methods that have both. The methods disagree on it if two put it in opposite orders, each by more than any stated margin, and it's otherwise too close to tell if one is within that margin. Signs are counted likewise. A percentage is null where the mean size is within the margin. Agreement between methods doesn't show that they're right.", "quantities": [{"quantity": "the donor level, at which it stops being positive, in eV below the conduction-band bottom", "methods_and_checks": ["Each member is one guest atom in a supercell at one k-point, corrected for the cell's size, and usually by a larger cell in r²SCAN, which in narrow gaps has four. With VASP its structures were searched for in PBEsol and relaxed in r²SCAN, with rVV10 where that is named. The hybrids HSE06 and DD-RSH-CAM, in our DFT code, start mainly from those and from each other's, and r²SCAN's levels are set against HSE06's band edges, so the three aren't independent. Spin–orbit coupling is left out. Where an element has several sites, members may be on different ones. A value that isn't settled is left out, and the members' own records have further doubts. On 104 measured levels r²SCAN was 14% of the gap off on average, which passed our mark. It missed on 3d metals on a site and in Ge. On 105 measured levels HSE06 was 13% of the gap off on average, which passed our mark. It missed on 3d metals on a site, on interstitials and in Ge. On 98 measured levels DD-RSH-CAM was 16% of the gap off on average, which passed our mark. It missed on 3d metals on a site, on interstitials, in Ge, on single acceptors, on interstitial hydrogen and on 3d metals. The tests of the method as it's run here weren't blind: the calculation, and our rules for which values count, were refined after results on those cases had been seen, though nothing was fitted to them. In earlier blind tests against measurement, all three passed our mark on hydrogen and missed it on single donors, and r²SCAN passed it on 3d metals and missed it on single acceptors. A level in the gap is never negative, so the tally of signs says nothing here."], "members": [{"member": "Sc2O3 (Ia-3)", "r²SCAN": 4.38, "HSE06": 4.59, "DD-RSH-CAM": 5.75}, {"member": "ScAl7N8 (Cm)", "r²SCAN": 3.81, "HSE06": 4.05, "DD-RSH-CAM": 4.11}], "agreement": {"margin": 0.05, "all methods": {"on_each_member's_sign": {"agree": 2, "disagree": 0}, "on_each_pair's_order": {"agree": 1, "disagree": 0}}, "HSE06 against r²SCAN": {"on_each_member's_sign": {"agree": 2, "disagree": 0}, "on_each_pair's_order": {"agree": 1, "disagree": 0}, "mean_difference": 0.225, "mean_absolute_difference_as_percent_of_the_mean_size": 5.5, "mean_absolute_difference_in_changes_between_members_as_percent_of_their_mean_size": 5.3}, "DD-RSH-CAM against r²SCAN": {"on_each_member's_sign": {"agree": 2, "disagree": 0}, "on_each_pair's_order": {"agree": 1, "disagree": 0}, "mean_difference": 0.835, "mean_absolute_difference_as_percent_of_the_mean_size": 20.4, "mean_absolute_difference_in_changes_between_members_as_percent_of_their_mean_size": 187.7}}}, {"quantity": "the acceptor level, at which it turns negative, in eV above the valence-band top", "methods_and_checks": ["Each member is one guest atom in a supercell at one k-point, corrected for the cell's size, and usually by a larger cell in r²SCAN, which in narrow gaps has four. With VASP its structures were searched for in PBEsol and relaxed in r²SCAN, with rVV10 where that is named. The hybrids HSE06 and DD-RSH-CAM, in our DFT code, start mainly from those and from each other's, and r²SCAN's levels are set against HSE06's band edges, so the three aren't independent. Spin–orbit coupling is left out. Where an element has several sites, members may be on different ones. A value that isn't settled is left out, and the members' own records have further doubts. On 104 measured levels r²SCAN was 14% of the gap off on average, which passed our mark. It missed on 3d metals on a site and in Ge. On 105 measured levels HSE06 was 13% of the gap off on average, which passed our mark. It missed on 3d metals on a site, on interstitials and in Ge. On 98 measured levels DD-RSH-CAM was 16% of the gap off on average, which passed our mark. It missed on 3d metals on a site, on interstitials, in Ge, on single acceptors, on interstitial hydrogen and on 3d metals. The tests of the method as it's run here weren't blind: the calculation, and our rules for which values count, were refined after results on those cases had been seen, though nothing was fitted to them. In earlier blind tests against measurement, all three passed our mark on hydrogen and missed it on single donors, and r²SCAN passed it on 3d metals and missed it on single acceptors. A level in the gap is never negative, so the tally of signs says nothing here."], "members": [{"member": "Sc2O3 (Ia-3)", "r²SCAN": 2.12, "HSE06": 1.88, "DD-RSH-CAM": 2.54}, {"member": "ScAl7N8 (Cm)", "note": "It isn't settled in r²SCAN.", "HSE06": 1.95, "DD-RSH-CAM": 2.48}], "agreement": {"margin": 0.05, "all methods": {"on_each_member's_sign": {"agree": 2, "disagree": 0}, "on_each_pair's_order": {"agree": 0, "disagree": 1}}, "DD-RSH-CAM against HSE06": {"on_each_member's_sign": {"agree": 2, "disagree": 0}, "on_each_pair's_order": {"agree": 0, "disagree": 1}, "mean_difference": 0.595, "mean_absolute_difference_as_percent_of_the_mean_size": 31.1, "mean_absolute_difference_in_changes_between_members_as_percent_of_their_mean_size": 185.7}}}, {"quantity": "formation energy from the elements at 0 K, with the Fermi level in mid-gap, in eV", "methods_and_checks": ["The guest comes from its element at 0 K, and any atom that it replaces returns to its own, so no compound limits their chemical potentials. The Fermi level is in the middle of HSE06's gap, and each method has its own lowest charge there. The elements have r²SCAN's structures and magnetic orders in each method, but for weak moments and moves worth under 0.05 eV, and any change that r²SCAN found in a larger supercell is added in each. Unless it's noted otherwise, the r²SCAN and rev-vdW-DF2 values are VASP's, shifted by our DFT code's difference from it on single points in r²SCAN. The HSE06 value comes from the same code and supercells as its levels, with no dispersion forces. The rev-vdW-DF2 value comes from single points in VASP on r²SCAN's structures and spins, at each charge within 0.5 eV of the lowest in r²SCAN. HSE06's and rev-vdW-DF2's formation energies haven't been checked against measurements."], "members": [{"member": "Sc2O3 (Ia-3)", "note": "HSE06's value rests on elemental Sc, and a hybrid is poorly suited to a metal with partly filled d bands.", "r²SCAN": 9.48, "HSE06": 9.68, "rev-vdW-DF2": 8.95}, {"member": "ScAl7N8 (Cm)", "note": "The charge in mid-gap is −1 in r²SCAN, −2 in HSE06. HSE06's value rests on elemental Sc, and a hybrid is poorly suited to a metal with partly filled d bands.", "r²SCAN": 7.57, "HSE06": 7.79}], "agreement": {"margin": 0.1, "all methods": {"on_each_member's_sign": {"agree": 2, "disagree": 0}, "on_each_pair's_order": {"agree": 1, "disagree": 0}}, "HSE06 against r²SCAN": {"on_each_member's_sign": {"agree": 2, "disagree": 0}, "on_each_pair's_order": {"agree": 1, "disagree": 0}, "mean_difference": 0.21, "mean_absolute_difference_as_percent_of_the_mean_size": 2.5, "mean_absolute_difference_in_changes_between_members_as_percent_of_their_mean_size": 1.0}}}]}